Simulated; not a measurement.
{"material": "amorphous Hf₈₃Al₁₇ oxide", "nominal_atomic_percent": {"Al": 5.83, "Hf": 28.47, "O": 65.69}, "how_its_cells_were_made": "The learned potential PET-MAD-S 1.6 cooled 6 melts of about 102 atoms (starting temperature 4100 to 4500 K) at 90 to 98 K/ps, with its pressure corrected to DFT's, to 45% of their starting temperature, and then to 300 K in a few ps. VASP, in r²SCAN+rVV10 without spin, then relaxed each glass's atoms and volume at 0 K. Springs kept the hot anions from pairing. So fast a quench leaves more disorder than a real glass has, and the composition may really crystallise or unmix.", "cell": "Number 3 of 6. One cell's values scatter about the glass's.", "atoms_in_the_cell": {"Al": 6, "Hf": 29, "O": 67}, "structure": {"method": "A learned potential's quench, last relaxed in r²SCAN+rVV10 by our DFT code.", "cubic_cell_side_angstrom": 10.681, "positions_angstrom": {"Al": [[7.49, 1.91, 3.29], [4.43, 4.05, 6.91], [3.51, 3.03, 3.95], [6.5, 8.94, 10.05], [6.75, 2.14, 7.86], [9.14, 10.15, 1.73]], "Hf": [[6.25, 5.14, 4.15], [4.29, 3.86, 9.84], [8.97, 10.53, 7.96], [0.8, 1.21, 10.5], [9.08, 3.14, 5.29], [3.4, 7.71, 4.14], [1.21, 7.3, 7.09], [0.61, 2.58, 2.75], [2.55, 10.55, 2.82], [5.81, 10.11, 2.38], [8.64, 7.74, 4.56], [4.4, 0.56, 9.99], [9.01, 7.33, 9.65], [8.71, 4.37, 1.72], [0.73, 4.94, 0.08], [0.36, 5.51, 4.35], [2.77, 8.35, 10.54], [1.51, 0.16, 7.91], [4.24, 8.73, 7.47], [9.11, 3.87, 8.55], [7.68, 1.68, 0.18], [0.17, 7.79, 1.78], [1.48, 3.38, 6.97], [0.2, 9.91, 5.04], [7.02, 10.41, 5.32], [4.02, 1.09, 6.03], [5.98, 6.67, 1.14], [6.65, 5.99, 7.31], [3.51, 5.23, 2.06]], "O": [[9.57, 5.99, 0.47], [7.65, 3.54, 7.11], [6.43, 0.07, 10.43], [9.44, 8.68, 0.71], [8.4, 1.18, 4.82], [5.3, 5.18, 5.91], [5.24, 2.4, 6.88], [1.87, 9.07, 4.11], [4.9, 6.53, 3.18], [6.45, 8.65, 1.2], [3.97, 7.16, 0.92], [3.38, 2.19, 10.33], [5.17, 4.85, 0.73], [8.48, 3.66, 10.5], [9.85, 9.38, 3.19], [4.72, 9.04, 9.61], [0.29, 4.69, 8.88], [7.25, 6.59, 5.38], [4.75, 4.03, 3.28], [3.09, 3.98, 8.11], [10.58, 10.49, 9.18], [7.19, 3.42, 4.33], [7.68, 0.39, 2.07], [8.03, 9.08, 9.07], [7.33, 5.72, 2.39], [9.6, 0.83, 0.68], [1.72, 9.1, 1.51], [4.98, 9.96, 5.89], [4.2, 0.08, 1.31], [1.24, 6.99, 0.24], [8.42, 5.8, 8.32], [3.29, 3.44, 5.62], [3.75, 0.13, 7.91], [1.67, 1.19, 1.62], [7.14, 2.83, 1.73], [0.31, 3.04, 0.61], [2.11, 1.44, 6.43], [1.16, 2.06, 8.71], [0.5, 3.4, 4.73], [2.12, 6.41, 3.22], [4.25, 9.28, 3.31], [7.09, 0.48, 7.24], [8.46, 1.72, 8.86], [5.88, 2.31, 9.49], [6.06, 0.88, 3.9], [2.65, 7.8, 8.57], [10.45, 7.65, 8.37], [6.9, 7.06, 10.08], [1.29, 5.42, 6.25], [2.34, 10.4, 9.93], [3.51, 1.29, 4.03], [5.42, 4.8, 8.36], [0.05, 4.69, 2.36], [8.73, 9.31, 5.95], [5.91, 7.77, 7.56], [0.81, 0.75, 3.88], [9.8, 6.83, 3.16], [2.37, 3.64, 2.79], [9.21, 5.1, 4.95], [3.37, 7.47, 6.08], [7.1, 8.96, 3.87], [10.14, 3.1, 7.01], [9.24, 2.75, 3.02], [10.64, 7.58, 5.4], [2.7, 4.75, 0.24], [1.56, 9.29, 6.62], [10.43, 0.37, 6.69]]}}, "density": {"method": "The volume that VASP's r²SCAN+rVV10 gave after the learned potential's quench.", "known_error": "It was 4% from the measured density (root mean square) in 45 oxide glasses and dense films.", "g_per_cm3": 8.74}, "thermal_conductivity": {"method": "Calculated by the harmonic theory of Allen and Feldman, in r²SCAN+rVV10 without spin, by our plane-wave PAW DFT code. That relaxed the cell's atoms again at its volume, to 0.003 eV/Å, and found its force constants by perturbation theory, at 500 eV and Γ. They were interpolated to 4×4×4 wavevectors, with the long-ranged forces of the Born charges. A mode's diffusivity sums its couplings to the others by the heat flux, and we gave that sum's delta function a Gaussian's standard deviation of 1.2 meV, which is four spacings of the lower half of the modes. The modes have Bose–Einstein statistics, and the structure is frozen at every temperature. Anharmonicity, the long free paths of sound waves, any electrons' heat and a film's interfaces are left out.", "known_error": "It usually reads low, and it failed its check on films. For about 55 bulk oxide glasses at room temperature, it gave a median 0.8 of the measured value, and 0.65 to 1.1 for eight in ten. About a quarter of those were measured as diffusivities, which we multiplied by our own heat capacities. For 19 oxide and nitride films the median was 0.8 too, but that range was 0.5 to 1.6, and it predicted the changes between one laboratory's films no better than assuming none. In–Zn and In–Ga–Zn oxides read 0.45 to 0.75, and no oxide of Hf or Zr could be checked. Other temperatures are nearly unchecked, and the cold values can be much lower still, as Si₃N₄'s was at 100 K.", "at_300_k_w_per_m_k": 0.862, "along_x_y_and_z_at_300_k_w_per_m_k": [0.882, 0.822, 0.881], "by_temperature_w_per_m_k": {"100 K": 0.407, "150 K": 0.568, "200 K": 0.696, "250 K": 0.792, "300 K": 0.862, "400 K": 0.951, "500 K": 1.0, "600 K": 1.03}}, "dielectric_response": {"method": "Perturbation theory in r²SCAN+rVV10 by our DFT code, on a shifted 2×2×2 mesh, with the ions' part from the harmonic modes at Γ. One soft mode can dominate that part in a cell.", "known_error": "These weren't themselves checked against measurements. In 356 oxide cells both constants were a median 2% above those of a method in VASP, whose static constant erred by about 25% against measured oxides. That one was 1.6 to 1.8 times too high for five of nine films with much La or Zr, and only 0.4 to 0.6 of the four highest measured constants, those of Nb₂O₅, SrTa₂O₆, LaLuO₃ and a bismuth borate.", "electronic_dielectric_constant": 4.18, "static_dielectric_constant": 18.1, "mean_born_charges_e": {"Al": 2.95, "Hf": 4.94, "O": -2.4}}, "run_times": ["r²SCAN+rVV10 relaxation, perturbation theory with a field and Allen–Feldman sums in our DFT code (102 atoms): 1,030 s on 16 vCPUs (AMD EPYC)."]}